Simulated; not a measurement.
{"formula": "SrMg2Si2", "space_group": "P2_1/m", "property": "Bader charges", "method": {"name": "r²SCAN, with Bader's analysis of the density", "program": "our DFT code", "known_error": "In our tests on over 100 crystals, our DFT code's and VASP's mean charges of an element differed by 0.01 e in the median, and by about 0.3 e at most, in perchlorates, where our DFT code's match a calculation with all the electrons."}, "notes": ["Sites are numbered by element in the order of the structure's list, and are given only where an element's atoms differ by 0.05 e or more.", "A Bader charge is not an oxidation state: in a salt it's usually smaller, and in an alloy it also counts how the atoms share the space.", "Our own script averages the atoms' charges, and gives any maximum of the density on a bond between two like atoms of a non-metal or metalloid to those atoms.", "Electrons between the atoms, as in an electride, count as an atom's unless the density has a maximum there."], "structure": {"cell": {"a": 4.652, "b": 4.362, "c": 11.305, "beta": 94.56}, "sites": [["Sr", "2e", 0.1957, 0.25, 0.2546], ["Mg", "2e", 0.3405, 0.25, 0.8776], ["Mg", "2e", 0.749, 0.25, 0.5007], ["Si", "2e", 0.2766, 0.25, 0.641], ["Si", "2e", 0.8602, 0.25, 0.9902]], "relaxed_in": "r²SCAN", "starting_structure": "a calculated one from the Alexandria database"}, "values": {"mean_charges_e": {"Sr": 1.35, "Mg": 1.51, "Si": -2.18}, "charges_of_unlike_sites_e": {"Si1": -2.84, "Si2": -1.53}, "mean_basin_volumes_Å3": {"Sr": 20.5, "Mg": 7.3, "Si": 39.6}}, "ground_state": {"method": "r²SCAN", "program": "our DFT code", "energy_above_hull_meV_per_atom": 44, "magnetic_order": "none"}, "notes_on_the_results": {"notes": ["The remaining notes are on the crystal's structure and ground state.", "The crystal lies 44 meV per atom above another structure of this formula, one built by analogy with a form of BaMg₂Si₂, in space group I4/mmm."]}, "run_times": {"this_property": ["Our DFT code, r²SCAN single point with Bader charges (10 atoms, 384 k-points): 11 s on 16 vCPUs (Intel Xeon)."]}}